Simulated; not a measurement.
{"title": "A matched pair for the selective deposition of HfO₂: Hf(MeCp)₂Me₂, with aniline as the inhibitor, on W(110) and on Si₃N₄", "precursor": "Hf(MeCp)₂Me₂ [dimethylbis(methylcyclopentadienyl)hafnium]", "inhibitor": "aniline", "co-reactant": "H₂O [water]", "series": ["Selective deposition: each precursor, after aniline, on two surfaces. The first is bare W(110), and the second is amorphous Si₃N₄ with 4.3 NH₂ and 4.3 NH per nm²", "Selective deposition: Hf(MeCp)₂Me₂ [dimethylbis(methylcyclopentadienyl)hafnium], after each inhibitor, on two surfaces. The first is bare W(110), and the second is amorphous Si₃N₄ with 4.3 NH₂ and 4.3 NH per nm²"], "method": "Plane-wave PAW DFT, on periodic slabs. Learned potentials quenched any glass and proposed the poses and paths, and r²SCAN+rVV10 refined the lowest, so it gives the structures, bond lengths and charges. The other functionals' energies are single points on those structures, with hybrids only where the slab has a gap. A lower pose or path may exist, and only a few sorts of first reaction were searched. On a layer those were up to three sorts at what is left of the surface, and one attack on the inhibitor.", "known_errors": "Such calculations failed our test of whether they predict a measured selectivity. A kinetic rule, which we fixed beforehand, turned their energies into a call of growth on one surface, on the other, or with no selectivity. It was right for 22 of 50 published cases (44%), where always saying “no selectivity” is right for 25. Of the 25 selective cases it got 6 and had 3 backwards, and it called 9 of the other 25 selective. Where all the functionals agreed it was right for 19 of 38. On 24 further cases it got 11, as does that same guess. This tests the slabs, the energies and that rule together, and says nothing of any one energy's accuracy. The simpler comparisons of rates that are given here weren't tested themselves, and neither they nor the methods' agreement should be read as a forecast of whether or where a film grows. Each surface is one small, ideal patch, which is taken to stay as it is. A rate is that of the most reactive site that was found, however scarce, so a face with few such sites can seem as reactive as one with many. Steps, grain boundaries, dirt, later reactions, the precursor's decomposition in the gas and the growth of nuclei are left out, so a ratio of first steps' rates isn't a film's selectivity. This method's transition states missed our check against measurements: r²SCAN+rVV10 put 18 of 19, mostly of small molecules on silicon and metals, lower against the gas than experiments do, and was off by 0.38 eV on average (76% of their mean size, or 3.7 decades in a rate at 250 °C), and rev-vdW-DF2 by 0.30 eV (59%). A second check judged r²SCAN+rVV10's mean errors by pass marks that we fixed beforehand. Its measurements are mostly of small molecules, and its desorptions mostly of weakly bound ones, near 200 K. The 55 free-energy barriers to desorption from metals were 22% off, mostly too high, which passes, but is no better than guessing one value for all (rev-vdW-DF2 was 30% off, mostly too low, and misses). Without Au and Ag r²SCAN+rVV10's error is 32%, which would miss. The 31 on bare oxides and graphite were 18% off, which passes (rev-vdW-DF2 was 29% off, and misses). The 20 prefactors of desorption were 1.5 decades off, mostly too high, which only just passes, but is no better than guessing one value for all. The 16 free-energy barriers to a first reaction on metals were 26% off, mostly too low, which misses (rev-vdW-DF2 was 26% off, mostly too low, and misses). The 14 free-energy barriers to a layer's decomposition on metals were 51% off, mostly too high, which misses, and is no better than guessing one value for all (rev-vdW-DF2 was 50% off, and misses). The worst was four times too high, in a perfect layer that left its fragments no free site, and 3 more layers gave no value. The 10 chances that a precursor reacts at a collision were 4.2 decades off, too high in 8, which misses, and is no better than guessing one value for all (rev-vdW-DF2 was 4.0 decades off, too high in 8, and misses). About half of those references are our estimates from the dose that saturates a face, whereas the calculation is for its best site. The 12 chances that H₂ or CH₄ reacts at a collision with a metal were 1.6 decades off, too high in 12, which passes (rev-vdW-DF2 was 1.0 decades off, too high in 10, and passes). The 43 full layers' densities were 27% off, which misses. On metals the outcome was right for 42 of 43 molecules that react on heating, and 18 of 27 that leave whole, which misses. Another 5 of its slowest cases hadn't ended. No rate was checked for a precursor of Mo, Ru or Hf, on a native oxide, or for any precursor on a layer. The Si₃N₄ slab isn't in its lowest form. The values here count from the slab as it was prepared, unless they say otherwise.", "definitions": "Energies are electronic ones, in eV, with no zero-point term. A binding energy, a top and a reaction energy count from the surface and the molecule apart, and are negative where they lie lower. A reaction's top is its highest saddle, or what stands in for one, and its products may lie higher still. Its barrier is that top above the whole molecule's bound state, as it's given. No barrier was searched between that state and the gas or a path's start, so the desorption barrier is taken as the binding's size. A reaction's values are those of the site where its path was followed, and its product may lie lower at another. A table of the fastest reaction's rates takes each method's own fastest at each temperature. But on a layer each reaction's way in from the gas was followed too, and gives the top where it's the harder step. A layer's loss counts from the intact layer, with any co-reactant apart. It's that of one of the better-held molecules, so a weaker one may go sooner, and the last ones later. A method that has no value for it is given r²SCAN+rVV10's in the fates. Those and the uptakes are a freshly dosed layer's, before any co-reactant. A star marks what is bound to the surface, and ·H a molecule or ligand that has taken up a hydrogen.", "rates": {"about": "Rates are by transition-state theory, from each named method's energies on r²SCAN+rVV10's structures, with a value for each temperature. The spread is the range of the methods' logarithms. rev-vdW-DF2 and optB88-vdW are close kin, so their agreement shows little. Gases are ideal, with their translation, rigid rotation, symmetry number and spin. Calculated vibrations are r²SCAN+rVV10's harmonic ones, of the whole molecule and of the surface's light atoms that it engages. A small imaginary one counts as real, and any under 50 cm⁻¹ is raised to that. Estimated vibrations come from a rule of ours, which turns a gas's rigid motions into soft vibrations and is fitted to calculated ones, so their prefactors are only typical ones. On 919 calculated states, most of them outside that fit, it misses the free energy's thermal part by 12% on average (about 13-fold in a rate at 280 °C), and by far more with bulky ligands, so it's shifted to match a like calculated state where there is one. For a bulky precursor that is bonded or reacting on an insulator's layer, that shift instead comes from fits of ours to how tightly its structure is held, made on about 4,000 calculated states. With each face left out in turn, they miss those states' thermal part by 5% on average (about threefold in a rate at 250 °C). They're less sure in the most crowded states, and at a top that is no saddle. On a conductor's layer the same fits are used, and are less sure, since they were made on insulators. They're corrected there by half of their mean miss on the clean face, for that precursor or else for others. Every site is taken to cover 0.2 nm², to match the calculated one, to ignore its neighbours and to trap each molecule that strikes it while it's empty. Desorption follows from that by detailed balance. “At once” marks a constant over kT/h, about 10¹³ s⁻¹, where this theory fails and no spread is given. A reaction's rate is how fast an unreacted site is converted for good, if that were its only reaction. A product can fall back until its by-product leaves, or until a further step uses it up, which is assumed to take a second. Only the time that a site spends unreacted is counted, so a rate can exceed that step's. A layer's group that leaves as a molecule counts as lost only once it's in the gas. An H atom that splits off an arriving molecule on a metal is assumed not to return. The rate includes the wait for a molecule, so it can't exceed the collisions, and methods that all reach that limit may still differ on the barrier. Tunnelling, other conformers and a weakly bound molecule's free gliding are left out, so the spread isn't the whole error. These are single steps on an ideal face, and not rates of growth.", "celsius": [150, 250, 350], "pressures_Pa": {"precursor": 10, "inhibitor": 100, "co-reactant": 100}}, "surfaces": {"W(110)": {"is": "bare W(110)", "work_function_eV": {"r²SCAN+rVV10": 4.99}}, "Si₃N₄": {"is": "amorphous Si₃N₄ with 4.3 NH₂ and 4.3 NH per nm²", "note": "This is one patch of 1.2 nm² of one glass, whose sites differ from each other and from other patches'. Its top has tetrahedra that share an edge, which may be unusually reactive.", "slab's_band_edges_from_the_vacuum_eV": {"r²SCAN+rVV10": {"highest_filled": -4.53, "lowest_empty": -0.76}, "HSE06-D3(BJ)": {"highest_filled": -5.15, "lowest_empty": -0.75}}}}, "precursor_on_the_clean_surfaces": {"Si₃N₄": {"cell": "2.33 nm², 210 atoms before the gas, 1×1 k-points and 510 eV", "whole_molecule": {"held_by": "no bond or hydrogen bond, going by distances", "shortest_distances_Å": {"its C to the face's H": 2.36}, "bader_charge_of_the_bound_molecule_e": 0.0, "binding_energy_eV": {"r²SCAN+rVV10": -0.89, "rev-vdW-DF2": -0.75, "optB88-vdW": -1.0, "HSE06-D3(BJ)": -1.01, "ωB97M-V": -0.97, "spread": "0.26 eV (29%)"}, "vibrations": "calculated", "desorption": {"log10_prefactor_per_second_at_250_C": 17.9, "log10_rate_constant_per_second": {"r²SCAN+rVV10": [8.5, 10.3, 11.5], "rev-vdW-DF2": [10.2, 11.7, 12.7], "optB88-vdW": [7.2, 9.3, 10.6], "HSE06-D3(BJ)": [7.2, 9.2, 10.6], "ωB97M-V": [7.6, 9.6, 10.9], "spread": [3.0, 2.5, 2.1]}}}, "fastest_reaction_by_r²SCAN+rVV10_at_250_C": {"equation": "N–H* + Hf(MeCp)₂Me₂ → N–Hf(MeCp)₂Me* + CH₄", "sort": "exchange of its Me with the face's N–H", "lengths_at_its_top_Å": {"N–H, parting": 1.32, "Hf–C, parting": 2.58, "H–C, forming": 1.35, "Hf–N, forming": 2.34}, "reaction_energy_with_the_by_product_in_the_gas_eV": {"r²SCAN+rVV10": -2.01, "rev-vdW-DF2": -1.93, "optB88-vdW": -2.21, "HSE06-D3(BJ)": -2.21, "ωB97M-V": -2.13, "spread": "0.28 eV (14%)"}, "desorption_barrier_of_the_by_product_eV": {"r²SCAN+rVV10": 0.21, "rev-vdW-DF2": 0.18, "optB88-vdW": 0.24, "HSE06-D3(BJ)": 0.22, "ωB97M-V": 0.22, "spread": "0.06 eV (29%)"}, "vibrations": "calculated", "log10_prefactor_per_second_at_250_C": 10.8}, "log10_rate_of_the_fastest_reaction_per_site_per_second": {"r²SCAN+rVV10": [-5.0, -4.6, -4.4], "rev-vdW-DF2": [-6.4, -5.8, -5.3], "optB88-vdW": [-3.7, -3.6, -3.5], "HSE06-D3(BJ)": [-3.3, -3.3, -3.3], "ωB97M-V": [-5.9, -5.4, -5.1], "spread": [3.1, 2.5, 2.0]}, "other_reactions": [{"equation": "N–H* + Hf(MeCp)₂Me₂ → N–Hf(MeCp)Me₂* + MeCpH", "r²SCAN+rVV10": {"reaction_energy_with_the_by_product_in_the_gas_eV": 0.38}}]}}, "inhibitor_on_the_clean_surfaces": {"W(110)": {"cell": "1.13 nm², 64 atoms before the gas, 3×3 k-points and 510 eV", "whole_molecule": {"held_by": "10 bonds between its C and the face's W and 1 bond between its N and the face's W", "shortest_distances_Å": {"its C to the face's W": 2.19, "its N to the face's W": 2.28}, "its_most_stretched_bond": "C–C, by 6%", "bader_charge_of_the_bound_molecule_e": -1.12, "binding_energy_eV": {"r²SCAN+rVV10": -3.68, "rev-vdW-DF2": -3.2, "optB88-vdW": -2.91, "spread": "0.77 eV (21%)"}, "vibrations": "calculated", "desorption": {"log10_prefactor_per_second_at_250_C": 19.5, "log10_rate_constant_per_second": {"r²SCAN+rVV10": [-24.6, -16.1, -10.4], "rev-vdW-DF2": [-18.8, -11.5, -6.5], "optB88-vdW": [-15.3, -8.7, -4.2], "spread": [9.3, 7.4, 6.2]}}}, "fastest_reaction_by_r²SCAN+rVV10_at_250_C": {"equation": "aniline → NHPh* + H*, by N–H scission", "doubts": ["Some of these results are doubtful; see the notes after them."], "sort": "scission of its N–H bond", "lengths_at_its_top_Å": {"N–H, parting": 1.38}, "bader_charge_of_the_gas's_atoms_at_its_end_e": -1.82, "barrier_eV": {"r²SCAN+rVV10": 0.92, "rev-vdW-DF2": 0.89, "optB88-vdW": 0.91, "spread": "0.03 eV (3%)"}, "top_eV": {"r²SCAN+rVV10": -2.77, "rev-vdW-DF2": -2.31, "optB88-vdW": -2.0, "spread": "0.77 eV (28%)"}, "vibrations": "calculated", "log10_prefactor_per_second_at_250_C": 13.5, "notes_on_the_results": {"doubts": ["By r²SCAN+rVV10 at 250 °C its H could return within a second, so its rate holds only if that H is carried off.", "Its reaction energy is that of a lower form of the product, to which no way was calculated."]}}, "log10_rate_of_the_fastest_reaction_per_site_per_second": {"r²SCAN+rVV10": [4.4, 5.3, 5.3], "rev-vdW-DF2": [4.8, 5.3, 5.3], "optB88-vdW": [4.5, 5.3, 5.3], "spread": [0.4, 0.0, 0.0]}, "other_reactions": [{"equation": "aniline → C₆H₆N* + H*, by C–H scission", "r²SCAN+rVV10": {"top_eV": -2.75}}]}, "Si₃N₄": {"cell": "1.16 nm², 105 atoms before the gas, 1×1 k-points and 510 eV", "whole_molecule": {"held_by": "1 hydrogen bond between its H and the face's N", "shortest_distances_Å": {"its H to the face's N": 2.11}, "bader_charge_of_the_bound_molecule_e": -0.02, "binding_energy_eV": {"r²SCAN+rVV10": -0.89, "rev-vdW-DF2": -0.82, "optB88-vdW": -0.97, "HSE06-D3(BJ)": -0.98, "ωB97M-V": -0.91, "spread": "0.16 eV (18%)"}, "vibrations": "calculated", "desorption": {"log10_prefactor_per_second_at_250_C": 17.1, "log10_rate_constant_per_second": {"r²SCAN+rVV10": [7.8, 9.6, 10.8], "rev-vdW-DF2": [8.7, 10.3, 11.4], "optB88-vdW": [6.8, 8.8, 10.1], "HSE06-D3(BJ)": [6.8, 8.8, 10.1], "ωB97M-V": [7.6, 9.4, 10.7], "spread": [1.9, 1.5, 1.3]}}}, "fastest_reaction_by_r²SCAN+rVV10_at_250_C": {"equation": "aniline → NHPh* + H*, by N–H scission, opening one of the face's Si–N bonds", "sort": "scission of its N–H bond", "lengths_at_its_top_Å": {"N–H, parting": 1.36, "N–Si, parting": 1.89, "H–N, forming": 1.26, "N–Si, forming": 2.05}, "bader_charge_of_the_gas's_atoms_at_its_end_e": -0.46, "barrier_eV": {"r²SCAN+rVV10": 1.58, "rev-vdW-DF2": 1.53, "optB88-vdW": 1.59, "HSE06-D3(BJ)": 1.59, "ωB97M-V": 1.71, "spread": "0.18 eV (11%)"}, "top_eV": {"r²SCAN+rVV10": 0.69, "rev-vdW-DF2": 0.71, "optB88-vdW": 0.62, "HSE06-D3(BJ)": 0.61, "ωB97M-V": 0.8, "spread": "0.19 eV (28%)"}, "vibrations": "calculated", "log10_prefactor_per_second_at_250_C": 11.9}, "log10_rate_of_the_fastest_reaction_per_site_per_second": {"r²SCAN+rVV10": [-8.0, -6.9, -7.6], "rev-vdW-DF2": [-8.3, -7.6, -8.0], "optB88-vdW": [-7.1, -6.1, -6.9], "HSE06-D3(BJ)": [-7.1, -6.0, -6.8], "ωB97M-V": [-9.3, -7.6, -7.5], "spread": [2.2, 1.6, 1.2]}, "other_reactions": [{"equation": "NH₂* + aniline → NHPh* + NH₃", "r²SCAN+rVV10": {"top_eV": 0.96, "reaction_energy_with_the_by_product_in_the_gas_eV": -0.27}}]}}, "inhibitor_layers": {"W(110)": {"form": "a layer of C₆H₆N from aniline, held by N–W and C–W bonds (aniline → C₆H₆N* + ½ H₂)", "molecules_in_the_cell": 4, "molecules_per_nm2": 2.7, "height_Å": 3.5, "bonds_to_the_face": {"N–W": {"for_each_molecule": 2.0, "mean_Å": 2.21}, "C–W": {"for_each_molecule": 6.0, "mean_Å": 2.4}}, "share_of_the_face_hidden_from_above": 0.9, "widest_opening_from_above_Å": 1.9, "widest_opening_with_one_missing_Å": 4.2, "energy_of_adding_the_first_eV": {"r²SCAN+rVV10": -3.16, "rev-vdW-DF2": -2.84, "optB88-vdW": -2.62, "spread": "0.54 eV (17%)"}, "loss_by_H₂O": {"equation": "C₆H₆N* + H₂O → aniline + OH*", "doubts": ["Some of these results are doubtful; see the notes after them."], "note": "In r²SCAN+rVV10 its top is crossed far faster than this, and the rate is set by the escape of what leaves.", "vibrations": "calculated", "notes_on_the_results": {"doubts": ["The layer is crowded, in that its weakest molecule gains 1.6 eV less than a lone one in r²SCAN+rVV10. Any one molecule's loss can relieve that, so a fast loss may only thin the layer."]}}}, "Si₃N₄": {"no_layer": "No layer was built, since by r²SCAN+rVV10 the whole molecule leaves within a second even at 100 °C, and no reaction that was found would leave a lasting product within an hour at 1 kPa and up to 400 °C."}}, "precursor_on_a_full_layer": {"W(110)": {"cell": "1.48 nm², with 136 atoms in the slab and its layer, 2×2 k-points and a cutoff of 510 eV", "not_searched": ["The clean face's reaction Hf(MeCp)₂Me₂ → Hf(MeCp)₂Me* + Me* wasn't searched here."], "whole_molecule": {"held_by": "no bond or hydrogen bond, going by distances", "shortest_distances_Å": {"its H to an inhibitor's H": 2.0}, "height_of_its_Hf_above_the_undisturbed_layer's_highest_heavy_atom_Å": 1.8, "bader_charge_of_the_bound_molecule_e": 0.0, "binding_energy_eV": {"r²SCAN+rVV10": -0.88, "rev-vdW-DF2": -0.75, "optB88-vdW": -1.03, "spread": "0.28 eV (32%)"}, "vibrations": "estimated", "desorption": {"log10_prefactor_per_second_at_250_C": 18.4, "log10_rate_constant_per_second": {"r²SCAN+rVV10": [9.2, 11.0, 12.1], "rev-vdW-DF2": [10.7, 12.2, "at once"], "optB88-vdW": [7.4, 9.5, 10.9], "spread": [3.3, 2.7, null]}}}, "fastest_reaction_by_r²SCAN+rVV10_at_250_C": {"equation": "[C₆H₆N]* + Hf(MeCp)₂Me₂ → Me* + [C₆H₆N]Hf(MeCp)₂Me*, where the inhibitor's group is in square brackets", "doubts": ["Some of these results are doubtful; see the notes after them."], "sort": "an attack at the N that anchors the inhibitor, with a ligand going to the face's W", "lengths_at_its_top_Å": {"Hf–C, parting": 4.42, "Hf–N, forming": 2.99}, "barrier_eV": {"r²SCAN+rVV10": 1.08, "rev-vdW-DF2": 1.16, "optB88-vdW": 1.28, "spread": "0.20 eV (19%)"}, "reaction_energy_eV": {"r²SCAN+rVV10": -1.07, "rev-vdW-DF2": -0.8, "optB88-vdW": -1.02, "spread": "0.27 eV (25%)"}, "vibrations": "estimated", "log10_prefactor_per_second_at_250_C": 11.4, "notes_on_the_results": {"doubts": ["By r²SCAN+rVV10 at 250 °C its product mostly falls back, so its rate rests on the assumed further step, and would be higher if that is quicker."]}}, "log10_rate_of_the_fastest_reaction_per_site_per_second": {"r²SCAN+rVV10": [-4.8, -5.1, -5.0], "rev-vdW-DF2": [-7.3, -7.6, -6.8], "optB88-vdW": [-5.5, -5.7, -5.5], "spread": [2.5, 2.5, 1.8]}, "other_reactions": [{"equation": "Hf(MeCp)₂Me₂ → C₁₄H₁₉Hf* + H*, by C–H scission", "r²SCAN+rVV10": {"reaction_energy_eV": -0.39}}]}}, "precursor_on_a_layer_with_one_molecule_missing": {"W(110)": {"cell": "1.48 nm², with 123 atoms in the slab and its layer, 2×2 k-points and a cutoff of 510 eV", "not_searched": ["No further reaction was searched, since in the learned potential the precursor reacts freely with the face itself."], "whole_molecule": {"held_by": "no bond or hydrogen bond, going by distances", "shortest_distances_Å": {"its H to the face's W": 2.82}, "height_of_its_Hf_above_the_undisturbed_layer's_highest_heavy_atom_Å": 2.7, "bader_charge_of_the_bound_molecule_e": -0.06, "binding_energy_eV": {"r²SCAN+rVV10": -1.19, "rev-vdW-DF2": -1.01, "optB88-vdW": -1.27, "spread": "0.26 eV (22%)"}, "vibrations": "estimated", "desorption": {"log10_prefactor_per_second_at_250_C": 18.4, "log10_rate_constant_per_second": {"r²SCAN+rVV10": [5.5, 8.0, 9.6], "rev-vdW-DF2": [7.6, 9.7, 11.1], "optB88-vdW": [4.5, 7.2, 9.0], "spread": [3.1, 2.5, 2.1]}}}, "fastest_reaction_by_r²SCAN+rVV10_at_250_C": {"equation": "Hf(MeCp)₂Me₂ → C₁₄H₁₉Hf* + H*, by C–H scission", "doubts": ["Some of these results are doubtful; see the notes after them."], "sort": "scission of one of its C–H bonds", "lengths_at_its_top_Å": {"C–H, parting": 1.46}, "barrier_eV": {"r²SCAN+rVV10": 0.57, "rev-vdW-DF2": 0.6, "optB88-vdW": 0.75, "spread": "0.18 eV (32%)"}, "top_eV": {"r²SCAN+rVV10": -0.62, "rev-vdW-DF2": -0.41, "optB88-vdW": -0.52, "spread": "0.21 eV (34%)"}, "reaction_energy_eV": {"r²SCAN+rVV10": -1.73, "rev-vdW-DF2": -1.4, "optB88-vdW": -1.47, "spread": "0.33 eV (19%)"}, "vibrations": "estimated", "log10_prefactor_per_second_at_250_C": 12.1, "notes_on_the_results": {"doubts": ["By r²SCAN+rVV10 at 250 °C its H could return within a second, so its rate holds only if that H is carried off."]}}, "log10_rate_of_the_fastest_reaction_per_site_per_second": {"r²SCAN+rVV10": [4.1, 4.0, 3.7], "rev-vdW-DF2": [3.9, 3.0, 2.2], "optB88-vdW": [4.1, 3.8, 3.1], "spread": [0.2, 1.0, 1.5]}}}, "comparison": {"about": "These are calculated steps on ideal slabs, and no forecast of whether or where a film grows, even where the methods agree. A rule that we built on such steps called 22 of 50 published cases of selective deposition rightly (44%), where always saying “no selectivity” gets 25. What follows comes from the same states as the rates above. The precursor's uptake is how often an empty site gains it for at least a second. Where the bound molecule stays that long, every collision is assumed to count, less any that a calculated saddle before that state turns back. Otherwise it's the collisions times the chance of its likeliest reaction that leaves its central atom there. It has a range where a product can fall back or carry that atom off, or where the whole molecule, if it ignored its neighbours, would fill most sites but leaves within a second, as the further step that uses that state up takes a second or no time. Where r²SCAN+rVV10 has a by-product leave within that second, its calculated exit is the further step, and gives no range. By our own criterion the inhibitor stays where a lone molecule takes the layer's form within 100 s at 100 Pa, and then can't return to the gas within a second. A form that loses an H to a metal, or an acidic one to a bare metallic nitride's N or a metal's adsorbed O (whose hop to the metal is assumed), stays instead unless it's over 0.2 eV uphill in free energy, with that H adsorbed or gone as H₂ at 0.1 Pa, and always where we lack the H's energy. The layer is then taken to be complete, unless heat removes one of its molecules, or takes one over the top of a scission on a metal (other than a β hydrogen's), within a second, which may only thin it, and the precursor then has no rate. Nor has it where a form that wouldn't last crosses such a top, or loses one of two fragments other than H, sooner than it returns to the gas. Otherwise, where no form stays the surface is taken to be clean, though a few molecules may still break there, and where only another form does, whose layer wasn't calculated, the precursor has no rate. A layer is full by our own cut-off on what a further molecule gains, and a missing molecule's site is as it was before the inhibitor came. Further bonds, cross-links and reactions of a molecule's leftover ligands are left out, and only a few sorts of loss were searched. A form that has given off a by-product is assumed not to return, though on a hydroxylated oxide it might, by taking a neighbouring OH's proton.", "the_inhibitor's_fate": {"W(110)": {"note": "These leave out its decomposition, which has no calculated rate.", "r²SCAN+rVV10": ["stays unless it decomposes", "stays unless it decomposes", "stays unless it decomposes"], "rev-vdW-DF2": ["stays unless it decomposes", "stays unless it decomposes", "stays unless it decomposes"], "optB88-vdW": ["stays unless it decomposes", "stays unless it decomposes", "stays unless it decomposes"]}, "Si₃N₄": {"r²SCAN+rVV10": ["reacts too slowly to stay", "reacts too slowly to stay", "reacts too slowly to stay"], "rev-vdW-DF2": ["reacts too slowly to stay", "reacts too slowly to stay", "reacts too slowly to stay"], "optB88-vdW": ["reacts too slowly to stay", "reacts too slowly to stay", "reacts too slowly to stay"], "HSE06-D3(BJ)": ["reacts too slowly to stay", "reacts too slowly to stay", "reacts too slowly to stay"], "ωB97M-V": ["reacts too slowly to stay", "reacts too slowly to stay", "reacts too slowly to stay"]}}, "log10_of_the_precursor's_uptake_on_W(110)_over_that_on_Si₃N₄": {"without the inhibitor": {"r²SCAN+rVV10": [9.1, 8.7, 8.4], "rev-vdW-DF2": [10.5, 9.8, 9.4], "optB88-vdW": [7.8, 7.7, 7.6], "spread": [2.7, 2.1, 1.8]}}, "at_250_C": {"the inhibitor": "By r²SCAN+rVV10, on W(110) the inhibitor stays unless it decomposes, and on Si₃N₄ it reacts too slowly to stay. On W(110) no rate is given for the layer's loss by heat.", "without the inhibitor": "By r²SCAN+rVV10, on W(110) the precursor binds by 2.8 eV and stays, and is assumed to be taken up at every collision, which is an upper limit, as any barrier on its way in is left out. On W(110) its bound state already has a bond far longer than in the gas, and so is partly reacted. On Si₃N₄ the precursor is taken up by reacting (N–H* + Hf(MeCp)₂Me₂ → N–Hf(MeCp)₂Me* + CH₄), at about 10^-5 s⁻¹. Its calculated uptake is at least tenfold faster on W(110) by all 3 methods."}}, "run_times": {"about": "Measured hours of all the calculations that this pair draws on, most of which other records share. A card is a GPU.", "programs": ["dft", "dft", "PET-MAD-S 1.6.0", "dft-python", "simple-dftd3 1.7"], "r²SCAN+rVV10": {"core_hours": 1696.26, "card_hours": 1.35}, "rev-vdW-DF2": {"core_hours": 132.14}, "optB88-vdW": {"core_hours": 148.93}, "HSE06-D3(BJ)": {"core_hours": 48.61, "card_hours": 0.05}, "ωB97M-V": {"core_hours": 193.9, "card_hours": 0.1}, "searches, and other runs": {"core_hours": 561.28, "card_hours": 0.28}}}